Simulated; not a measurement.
{"formula": "Li2CrO4", "space_group": "R-3", "property": "Seebeck coefficient against doping and temperature", "of": {"carriers": "holes"}, "method": {"name": "Boltzmann equation at a constant relaxation time, on HSE06's bands with spin–orbit coupling, as our own script fitted them to its levels and r²SCAN's", "program": "The DFT code and BoltzTraP2 26.3.1", "known_error": "In our only tests with gaps over 1 eV in r²SCAN, on three oxides and TiCoSb, whose gaps reach 2.2 eV, it fell short of all 14 measured coefficients, typically by a third."}, "notes": ["BoltzTraP2 interpolated the bands from 19 k-points that symmetry leaves distinct, and misses further points near the edges by about 3 meV.", "Each mass is that of one parabolic band with as many holes and the same conductivity or Seebeck coefficient.", "The values without an axis are for grains of all orientations side by side.", "While one sign of carrier conducts, the coefficient depends on how the relaxation time changes with energy, and not on its length. The second set of values has scattering in proportion to the density of states, which in doped crystals missed measurements by more, nearly always falling short, and sometimes had the wrong sign.", "Doping only moves the Fermi level in the static crystal's bands, which is crude at 10²¹ per cm³. Phonon drag and polarons are left out, and whether the crystal can be so doped or so heated isn't calculated.", "The remaining notes are on the crystal's structure and ground state.", "In a chromate or an alkali metal's vanadate, the gap in r²SCAN can be too wide, as four were by 15 to 23% in our tests."], "caution": "Some of these results are doubtful; see the notes after them.", "values": {"net_doping_per_cm3": [1e+18, 1e+19, 1e+20, 1e+21], "seebeck_coefficient_microvolt_per_K": {"300 K": [756, 558, 360, 171], "600 K": [820, 621, 423, 225], "900 K": [851, 653, 454, 255]}, "seebeck_coefficient_with_scattering_by_density_of_states_microvolt_per_K": {"300 K": [698, 500, 303, 119], "600 K": [786, 588, 389, 194], "900 K": [827, 628, 430, 232]}, "seebeck_coefficient_by_axis_microvolt_per_K": {"a": {"300 K": [732, 534, 336, 143], "600 K": [802, 604, 406, 208], "900 K": [843, 645, 447, 249]}, "c": {"300 K": [808, 610, 412, 219], "600 K": [844, 645, 446, 246], "900 K": [860, 662, 463, 263]}}, "conductivity_over_relaxation_time_1e18_per_ohm_m_s": {"300 K": [0.0021, 0.021, 0.21, 1.7], "600 K": [0.0011, 0.011, 0.11, 1.0], "900 K": [0.00071, 0.0071, 0.071, 0.66]}, "conductivity_over_relaxation_time_by_axis_1e18_per_ohm_m_s": {"a": {"300 K": [0.0022, 0.022, 0.21, 1.6], "600 K": [0.00095, 0.0095, 0.094, 0.83], "900 K": [0.00058, 0.0058, 0.057, 0.53]}, "c": {"300 K": [0.002, 0.02, 0.2, 1.9], "600 K": [0.0014, 0.014, 0.14, 1.4], "900 K": [0.00098, 0.0098, 0.097, 0.93]}}, "fermi_level_below_the_valence_band_top_eV": {"300 K": [-0.18, -0.12, -0.06, 0.01], "600 K": [-0.41, -0.29, -0.17, -0.05], "900 K": [-0.67, -0.49, -0.31, -0.13]}, "conductivity_mass_in_electron_masses": {"300 K": [13, 13, 14, 16], "600 K": [25, 26, 26, 28], "900 K": [40, 40, 40, 42]}, "seebeck_mass_in_electron_masses": {"300 K": [7.6, 7.6, 7.6, 7.4], "600 K": [6.3, 6.3, 6.2, 5.9], "900 K": [5.3, 5.3, 5.3, 5.1]}, "highest_power_factor_over_relaxation_time_1e10_W_per_m_K2_s": {"300 K": 5.1, "600 K": 5.1, "900 K": 4.3}, "doping_at_that_power_factor_per_cm3": {"300 K": 9e+20, "600 K": 1e+21, "900 K": 1e+21}, "seebeck_coefficient_at_that_power_factor_microvolt_per_K": {"300 K": 183, "600 K": 225, "900 K": 255}, "gap_of_these_bands_eV": 4.4}, "structure": {"cell": {"a": 13.947, "c": 9.311}, "sites": [["Li", "18f", 0.0164, 0.2086, 0.0853], ["Li", "18f", 0.0183, 0.2127, 0.4173], ["Cr", "18f", 0.0135, 0.2104, 0.7503], ["O", "18f", 0.0044, 0.3231, 0.751], ["O", "18f", 0.0767, 0.2056, 0.8963], ["O", "18f", 0.0806, 0.2088, 0.6062], ["O", "18f", 0.1035, 0.216, 0.2516]], "relaxed_in": "r²SCAN", "starting_structure": "a measured one from the Crystallography Open Database"}, "ground_state": {"method": "r²SCAN", "program": "dft", "energy_above_hull_meV_per_atom": 0, "magnetic_order": "none"}, "notes_on_the_results": {"notes": ["The holes are so heavy that they may hop rather than move in bands, which the calculation assumes.", "The bands are r²SCAN's, corrected by a fit to HSE06's own levels at 21 k-points. Near the edges the fit misses a point that is left out of it by about 4 meV, on average.", "The bands have a gap of 4.40 eV, against a gap of 3.23 eV in r²SCAN with spin–orbit coupling.", "Within 0.3 eV of their top, the valence bands have maxima at Γ (one valley), at Γ (one valley, 0.05 eV lower), at the zone-boundary point k = (0, 1, 0.5) (one valley, shared by 2 bands, 0.16 eV lower), at Γ (one valley, 0.18 eV lower) and further off at other points. Here k is in the reciprocal axes of the conventional cell. Valleys with a barrier of under 15 meV between them count as one.", "The highest power factor is sought among the dopings of 10¹⁷ to 10²¹ per cm³ that give the coefficient the carriers' own sign, and leave the Fermi level within 0.5 eV of the gap. At 600 and 900 K it is still rising at one of those limits."]}, "run_times": {"this_property": ["r²SCAN+SOC single point with band energies, 3 runs (42 atoms, 3×3×3 k-mesh): from 9 s (bands at 4 k-points) to 41 s (bands at 32 k-points) on 16 vCPUs, summing to 78 s.", "Gaussian-process model of a hybrid's correction to the bands, 2 runs: 1 to 2 s each on 4 vCPUs (AMD EPYC).", "HSE06+SOC single point with band energies, 3 runs (42 atoms, 2×2×2 k-mesh, light settings): from 84 s to 95 s (both of those: bands at 6 k-points) on 32 vCPUs (AMD EPYC), summing to 4.5 min.", "BoltzTraP2, band interpolation and Boltzmann transport (42 atoms, 33 bands, 19 irreducible k-points): 7 s on 4 vCPUs (AMD EPYC).", "BoltzTraP2, band interpolation and search for valleys (42 atoms, 33 bands, 19 irreducible k-points): 3 s on 4 vCPUs (AMD EPYC).", "Together these used 2.7 vCPU-hours."]}}